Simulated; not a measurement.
{"formula": "Bi3InO6", "space_group": "R-3", "property": "effective masses", "method": {"name": "r²SCAN without spin–orbit coupling or phonons, as the bare bands' conductivity masses, averaged over each edge's carriers at 300 K", "program": "The DFT code and BoltzTraP2 26.3.1"}, "notes": ["A carrier's mass is the harmonic mean over directions.", "The distance to the next band is the least at one k-point, among the states within 0.1 eV of the edge.", "Spin–orbit coupling on its heavy atoms can change the masses markedly.", "Coordinates of k are in the reciprocal axes of the conventional cell.", "The remaining notes are on the crystal's structure and ground state.", "With spin–orbit coupling a gap in r²SCAN is usually too narrow, so it needn't be nearer the real one than the gap without."], "caution": "Some of these results are doubtful; see the notes after them.", "structure": {"cell": {"a": 10.328, "c": 10.747}, "sites": [["Bi", "18f", 0.05, 0.2572, 0.2031], ["In", "3a", 0, 0, 0], ["In", "3b", 0, 0, 0.5], ["O", "18f", 0.0201, 0.1725, 0.8715], ["O", "18f", 0.0563, 0.2018, 0.3936]], "relaxed_in": "r²SCAN", "starting_structure": "a calculated one from the Alexandria database"}, "values": {"electron_mass_mₑ": 1.2, "electron_masses_by_direction_mₑ": {"in the ab plane": 0.95, "along c": 2.4}, "electron_density_of_states_mass_mₑ": 1.8, "effective_density_of_conduction_states_at_300_K_per_cm3": 6.2e+19, "conduction_bottom_at": "near k = (0, 1, 0.26)", "distance_to_the_next_conduction_band_eV": 0.29, "hole_mass_mₑ": 3.5, "hole_masses_by_direction_mₑ": {"in the ab plane": 2.8, "along c": 7.2}, "hole_density_of_states_mass_mₑ": 9.2, "effective_density_of_valence_states_at_300_K_per_cm3": 7e+20, "valence_top_at": "near k = (0.05, 0.64, 0.28)", "distance_to_the_next_valence_band_eV": 0.0}, "ground_state": {"method": "r²SCAN", "program": "dft", "energy_above_hull_meV_per_atom": 59, "magnetic_order": "none"}, "notes_on_the_results": {"notes": ["The remaining notes are on the crystal's structure and ground state.", "Without spin–orbit coupling, a wide gap in r²SCAN of an oxide of Bi is typically within about 10% of the measured edge of absorption."], "on_the_method": {"known_error": "We have no test on bands as narrow as its holes', whose masses depend strongly on the functional, and whose real carriers often hop as small polarons."}}, "run_times": {"this_property": ["r²SCAN single point with band energies, 5 runs (20 atoms, 54 k-points): from 11 s (bands at 32 k-points) to 33 s (bands at 320 k-points) on 16 vCPUs, summing to 2.0 min.", "r²SCAN single point with band energies, 2 runs (20 atoms, 54 k-points): 10 s (bands at 7 k-points) and 28 s (bands at 2 k-points) on 4 vCPUs.", "BoltzTraP2, band interpolation and Boltzmann transport (20 atoms, 6 bands, 494 irreducible k-points): 14 s on 4 vCPUs (AMD EPYC).", "Together these used 36 vCPU-minutes."]}}